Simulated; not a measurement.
{"formula": "Cd4Te3Se", "space_group": "R3m", "property": "surface energy and band edges", "of": {"face": "(1 0 -1 1)", "terminations": ["Cd, with Te at 0.25 Å and Cd at 1.01 Å beneath it as cut", "Te, with Cd at 0.25 Å, Te at 0.97 Å, Cd at 1.22 Å and Se at 1.95 Å beneath it as cut"]}, "method": {"name": "r²SCAN+rVV10 on a slab", "program": "dft"}, "notes": ["The cut breaks 5.9 Cd–Te (2.80 Å) and 1.5 Cd–Se (2.72 Å) bonds per nm², for the two new faces together.", "The slab's two sides differ, so its energy and stress are their means, and any pair of numbers is in the order of the terminations.", "The slab is bare and stoichiometric. A learned potential (PET-OMat) chose its cut.", "The values leave out spin–orbit coupling.", "The remaining notes are on the crystal's structure and ground state.", "Without spin–orbit coupling, a narrow gap in r²SCAN+rVV10 of a compound of Sb, Te, Hg or Tl can be too wide as well as too narrow.", "With spin–orbit coupling a gap in r²SCAN+rVV10 is usually too narrow, so it needn't be nearer the real one than the gap without."], "caution": "Some of these results are doubtful; see the notes after them.", "structure": {"cell": {"a": 4.536, "c": 44.43}, "sites": [["Cd", "3a", 0, 0, 0], ["Cd", "3a", 0, 0, 0.2473], ["Cd", "3a", 0, 0, 0.4948], ["Cd", "3a", 0, 0, 0.7424], ["Te", "3a", 0, 0, 0.184], ["Te", "3a", 0, 0, 0.4315], ["Te", "3a", 0, 0, 0.9364], ["Se", "3a", 0, 0, 0.6829]], "relaxed_in": "r²SCAN+rVV10", "starting_structure": "a calculated one from the Alexandria database", "slab": {"atoms": 40, "thickness_A": 19.6, "surface_cell": {"a": 4.54, "b": 15.04, "gamma": 98.7}}}, "values": {"mean_surface_energy_J_per_m2": null, "ionisation_energy_eV": null, "electron_affinity_eV": null}, "ground_state": {"method": "r²SCAN+rVV10", "program": "dft", "energy_above_hull_meV_per_atom": 14, "magnetic_order": "none"}, "notes_on_the_results": {"notes": ["As cut, the slab seems to have an electric field inside, from a polar cut or from charge that passes between its sides, and it wasn't relaxed. Another termination of this face needn't have one. Such a field tilts a slab's levels, and makes its energy depend on its thickness. So its figures are unreliable, and none is given as a value.", "The remaining notes are on the crystal's structure and ground state.", "Another structure of this formula, one from the Materials Project in space group Pmm2, lies 6 meV per atom below the crystal."], "on_the_method": {"known_error": "None applies, since it gives no value."}}, "run_times": {"this_property": ["The learned potential PET-OMat, first guess at the structure, which DFT may not use (8 atoms): 10 s on 4 vCPUs (Intel Xeon).", "The learned potential PET-OMat, screening and relaxations of candidate slabs, 4 runs (at most 128 atoms): from 28 s (1 face) to 3.9 min (13 faces) on 16 vCPUs, summing to 6.7 min.", "r²SCAN+rVV10 relaxation in a fixed cell, 4 runs (cell with vacuum): from 61 s (40 atoms, 5 k-points, 4 steps) to 2.4 min (64 atoms, 6 k-points, 5 steps) on 16 vCPUs (AMD EPYC), summing to 6.6 min.", "r²SCAN+rVV10 single point, 18 runs: from 18 s (8 atoms, 210 k-points) to 13 min (64 atoms, 28 k-points, cell with vacuum) on 16 vCPUs, summing to 45 min.", "r²SCAN+rVV10 single point, 3 runs (8 atoms): from 23 s (120 k-points) to 44 s (126 k-points) on 4 vCPUs (AMD EPYC), summing to 99 s.", "r²SCAN+rVV10 single point with band energies, 2 runs (64 atoms, cell with vacuum): 4.8 min (14 k-points, bands at 13 k-points) and 5.3 min (8 k-points, bands at 17 k-points) on 16 vCPUs (AMD EPYC).", "r²SCAN+rVV10 single point with band energies (8 atoms, 100 k-points, bands at 1 k-point): 15 s on 4 vCPUs (AMD EPYC).", "HSE06 single point (8 atoms, 100 k-points): 27 s on 16 vCPUs (AMD EPYC).", "HSE06 single point (40 atoms, 6 k-points, cell with vacuum): 42 min on 32 vCPUs (Intel Xeon).", "HSE06 single point (40 atoms, 4 k-points, cell with vacuum): 65 min on 16 vCPUs (AMD EPYC).", "Together these used 58 vCPU-hours.", "These runs were for 6 cuts of its faces together."]}}